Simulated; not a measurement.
{"material": "amorphous C₅₃B₂₈Si₁₉ at 2.455 g/cm³", "family": "covalent amorphous films", "design": {"base": "C", "second": "Si", "second_percent": 19, "third": "B", "third_percent": 28, "fourth": null, "fourth_percent": 0, "packing": 89}, "nominal_atomic_percent": {"B": 28.0, "C": 53.0, "Si": 19.0}, "method": "One cell of this glass, which learned potentials quenched from the melt and DFT then relaxed. One cell's values scatter about the glass's. Springs hindered gas molecules from forming while it was hot, and where there is Si they also hinder any O from bonding to C or H. The density is an input. So fast a quench leaves far more dangling bonds than a real film has, and the composition may really crystallise or unmix. VASP then calculated the cells in r²SCAN+rVV10 at one k-point, without spin. A cell counts as relaxed if no force is over 0.15 eV/Å. A learned potential proposes how the ions follow a strain or a field, and directions in which it slides are pinned. That can leave one cell's modulus a fifth too high. The moduli are Voigt's averages, an upper bound. Neighbours are counted within 0.4 Å of the sum of their covalent radii but not across four-membered rings, and their means are over the atoms other than hydrogen. The mean bond length averages each kind of bond's median, and leaves out bonds to hydrogen. The formation energy is from the elements' crystals and molecules, whose runs had their own cutoff and k-meshes, with no correction. The electrons' responses are plain r²SCAN's. The spectrum is of independent electrons on a finer mesh, with the empty bands raised by HSE06's shift. The index is at 633 nm, from ε∞ in a finite field, with that spectrum's dispersion. A defect's absorption can pull a cell's index below √ε∞.", "check_against_measurements": {"summary": "Against measurements on deposited films, at their measured densities, this method's mean error, and its root-mean-square error in a change, were: Young's modulus 15% high and 31% (9 cases, and 4 with no value); index 31% high and 76% (10 cases, and 7 with no value); dielectric constant κ 4% low and 23% (13 cases, and 1 with no value). Over amorphous materials of all sorts, they were 1% high and 2% for 50 bond lengths, and 1% high and 13% for 53 coordination numbers. The index did no better than predicting no change. No formation energy or thermal conductivity was compared.", "properties": {"Young's modulus": {"bar": "missed, with an error in a change of 31%, against a bar of 22% and 143% for predicting no change", "least_change_taken_as_resolved": "37%"}, "dielectric constant κ": {"bar": "missed, with an error in a change of 23%, against a bar of 15% and 40% for predicting no change", "least_change_taken_as_resolved": "27%"}, "mean bond length": {"bar": "missed, with an error in a change of 2.7% among films, against a bar of 2% and 22% for predicting no change", "least_change_taken_as_resolved": "4%"}, "mean coordination number": {"bar": "missed, with an error in a change of 13% (15% among films), against a bar of 10% and 69% for predicting no change", "least_change_taken_as_resolved": "17%"}}, "failed": {"refractive index": "an error in a change of 76%, against a bar of 3.5% and 18% for predicting no change"}}, "atoms_in_the_cell": {"B": 28, "C": 53, "Si": 19}, "density_g_per_cm3": 2.455, "youngs_modulus_gpa": 241.987, "mean_coordination": 3.68, "mean_bond_length_angstrom": 1.732, "formation_energy_ev_per_atom": 0.359, "pressure_gpa": -8.186, "bulk_modulus_gpa": 149.464, "shear_modulus_gpa": 98.356, "hse06_gap_between_levels_at_gamma_ev": 0.508, "failures": ["It gave no response to a field. Its gap in r²SCAN is under 0.25 eV, which is too narrow for a finite field."], "structure_from_the_learned_potential": {"cubic_cell_side_angstrom": 9.987, "positions_angstrom": {"B": [[6.643, 6.281, 2.27], [1.081, 9.609, 3.879], [8.352, 7.026, 0.942], [6.989, 1.454, 2.705], [9.331, 3.87, 6.314], [4.815, 0.968, 1.186], [3.561, 8.32, 4.633], [7.417, 1.997, 5.333], [5.772, 3.413, 8.859], [9.126, 5.849, 5.847], [9.454, 6.355, 2.118], [9.711, 9.943, 1.533], [1.7, 3.559, 7.83], [4.278, 5.605, 4.609], [6.644, 3.388, 6.508], [9.908, 0.206, 7.892], [1.067, 7.434, 5.282], [2.403, 0.548, 1.619], [9.548, 4.532, 3.549], [5.904, 9.652, 5.045], [9.793, 7.922, 6.602], [0.148, 7.321, 0.743], [2.333, 1.122, 8.384], [6.449, 3.954, 3.618], [7.056, 0.045, 0.555], [2.119, 7.665, 2.24], [7.53, 9.088, 6.937], [0.642, 1.638, 9.828]], "C": [[1.36, 1.162, 4.083], [9.497, 7.293, 5.213], [2.0, 8.546, 4.657], [4.393, 7.347, 8.894], [5.992, 5.735, 7.114], [6.606, 0.8, 5.93], [4.294, 7.037, 5.043], [3.791, 9.313, 7.635], [5.346, 7.171, 1.853], [6.693, 0.613, 7.335], [9.906, 9.026, 2.883], [0.917, 3.348, 6.463], [5.381, 2.869, 7.396], [0.91, 0.974, 1.236], [8.649, 9.979, 0.271], [8.1, 2.8, 6.511], [4.961, 8.464, 7.61], [4.512, 9.57, 4.185], [7.973, 7.027, 2.447], [6.539, 4.653, 2.172], [9.473, 4.743, 1.986], [4.617, 4.251, 9.543], [7.317, 3.519, 9.307], [7.513, 6.914, 9.594], [5.658, 4.765, 4.707], [0.615, 3.902, 2.547], [4.21, 6.176, 1.816], [3.532, 2.039, 5.697], [0.544, 7.698, 2.238], [6.002, 9.589, 9.481], [4.405, 2.449, 6.592], [9.312, 1.035, 9.146], [9.239, 5.402, 7.384], [6.157, 4.761, 5.987], [1.316, 7.454, 6.831], [2.966, 8.947, 1.616], [6.196, 0.475, 1.812], [2.856, 6.277, 2.045], [8.3, 2.219, 2.532], [3.589, 1.638, 2.048], [3.678, 0.321, 8.66], [6.217, 9.344, 8.0], [9.167, 4.664, 4.93], [4.726, 0.394, 9.683], [3.452, 3.231, 1.802], [6.935, 8.512, 5.445], [7.175, 2.535, 3.83], [1.356, 0.517, 7.266], [9.031, 8.904, 7.515], [2.948, 4.831, 4.385], [1.162, 7.086, 9.625], [1.82, 2.505, 9.053], [2.52, 4.949, 7.635]], "Si": [[1.597, 1.774, 5.851], [3.438, 1.177, 3.949], [7.923, 2.01, 8.192], [4.877, 4.482, 1.418], [7.939, 3.756, 1.319], [8.776, 8.338, 9.294], [7.614, 5.441, 8.341], [5.629, 7.37, 6.206], [2.255, 8.985, 6.647], [0.277, 2.079, 2.719], [4.812, 8.952, 2.416], [3.156, 3.265, 0.022], [8.479, 8.072, 3.932], [2.816, 7.879, 9.937], [2.075, 4.642, 5.863], [5.844, 7.656, 0.021], [0.963, 6.141, 8.025], [2.33, 4.527, 2.709], [4.286, 5.561, 8.212]]}}, "structure_relaxed_by_dft": {"cubic_cell_side_angstrom": 9.987, "positions_angstrom": {"B": [[6.602, 6.257, 2.28], [1.064, 9.614, 3.898], [8.365, 7.043, 0.943], [7.007, 1.421, 2.721], [9.324, 3.855, 6.377], [4.805, 0.991, 1.23], [3.549, 8.304, 4.646], [7.465, 1.941, 5.349], [5.79, 3.401, 8.887], [9.223, 5.88, 5.829], [9.439, 6.345, 2.208], [9.713, 9.904, 1.53], [1.703, 3.548, 7.883], [4.283, 5.569, 4.644], [6.69, 3.39, 6.544], [9.93, 0.245, 7.818], [1.082, 7.441, 5.249], [2.402, 0.55, 1.675], [9.563, 4.492, 3.572], [5.908, 9.633, 4.992], [9.811, 7.978, 6.503], [0.169, 7.343, 0.841], [2.309, 1.084, 8.38], [6.419, 3.892, 3.652], [7.075, 0.019, 0.553], [2.085, 7.645, 2.178], [7.674, 9.281, 6.554], [0.663, 1.604, 9.834]], "C": [[1.333, 1.167, 4.093], [9.525, 7.28, 5.164], [1.994, 8.565, 4.643], [4.426, 7.414, 8.865], [5.972, 5.704, 7.136], [6.658, 0.734, 5.883], [4.26, 7.024, 5.079], [3.746, 9.257, 7.683], [5.332, 7.152, 1.813], [6.688, 0.527, 7.35], [9.89, 9.027, 2.903], [0.916, 3.33, 6.519], [5.391, 2.849, 7.418], [0.92, 0.958, 1.242], [8.684, 9.892, 0.251], [8.125, 2.782, 6.566], [4.986, 8.45, 7.642], [4.519, 9.538, 4.185], [7.938, 7.001, 2.416], [6.514, 4.628, 2.217], [9.473, 4.772, 1.987], [4.642, 4.253, 9.562], [7.322, 3.466, 9.354], [7.583, 6.943, 9.554], [5.613, 4.717, 4.724], [0.615, 3.909, 2.553], [4.168, 6.171, 1.773], [3.549, 2.017, 5.708], [0.542, 7.654, 2.332], [5.988, 9.638, 9.518], [4.44, 2.4, 6.621], [9.36, 0.994, 9.137], [9.241, 5.379, 7.376], [6.155, 4.71, 6.004], [1.297, 7.463, 6.792], [2.932, 8.961, 1.626], [6.227, 0.456, 1.82], [2.824, 6.268, 2.011], [8.304, 2.23, 2.556], [3.583, 1.642, 2.118], [3.587, 0.223, 8.777], [6.062, 9.473, 8.066], [9.25, 4.645, 4.961], [4.672, 0.435, 9.757], [3.437, 3.228, 1.842], [6.968, 8.472, 5.306], [7.202, 2.504, 3.834], [1.375, 0.522, 7.233], [9.034, 9.003, 7.325], [2.934, 4.823, 4.44], [0.924, 7.435, 9.507], [1.874, 2.467, 9.047], [2.461, 4.995, 7.716]], "Si": [[1.598, 1.785, 5.848], [3.443, 1.147, 3.997], [7.939, 1.965, 8.234], [4.863, 4.464, 1.447], [7.917, 3.749, 1.344], [8.936, 8.312, 9.135], [7.624, 5.445, 8.33], [5.661, 7.348, 6.189], [2.242, 8.978, 6.604], [0.276, 2.071, 2.706], [4.783, 8.936, 2.392], [3.221, 3.194, 0.043], [8.429, 8.04, 3.914], [2.805, 8.285, 9.73], [2.024, 4.664, 5.919], [5.886, 7.677, 0.023], [0.91, 6.215, 8.029], [2.33, 4.552, 2.728], [4.278, 5.595, 8.242]]}}, "run_times": ["melt and quenches on learned NEPs in LAMMPS, and an anneal on PET-MAD-S 1.6, 6 runs (100 atoms): 4,653 to 5,185 s each on 4 vCPUs (AMD EPYC).", "r²SCAN+rVV10 relaxation in VASP, 6 runs (100 atoms): 352 to 1,090 s each on 16 vCPUs (AMD EPYC, Intel Xeon).", "r²SCAN response to a field in VASP, 3 runs (100 atoms): 1,048 to 1,353 s each on 16 vCPUs (AMD EPYC, Intel Xeon).", "r²SCAN+rVV10 force constants in VASP, 2 runs (100 atoms): 418 to 424 s each on 16 vCPUs (AMD EPYC).", "r²SCAN+rVV10 elastic constants in VASP, 6 runs (100 atoms): 593 to 921 s each on 16 vCPUs (AMD EPYC).", "HSE06 levels in VASP, 4 runs (100 atoms): 59 to 98 s each on 16 vCPUs (AMD EPYC).", "r²SCAN optical spectrum in VASP, 4 runs (100 atoms): 161 to 326 s each on 16 vCPUs (AMD EPYC).", "r²SCAN response to a field in VASP, with no result: 50 s on 16 vCPUs (AMD EPYC).", "a step, with no result: 7,325 s on 16 vCPUs (AMD EPYC)."]}